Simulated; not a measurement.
{"formula": "AgGa4Al", "space_group": "C2/c", "property": "orbital make-up of the electronic states", "method": {"name": "r²SCAN, with Löwdin's projections of the states", "program": "our DFT code", "known_error": "In our tests on 61 crystals, our DFT code and VASP agreed within 0.05 eV on a centre and 1 point on a share nine times in ten, but another choice of orbitals often changes a share by 10 to 60% of itself, and typically moves a centre by 0.1 eV, or by 0.3 for an early metal's d and 0.7 for a metal's p."}, "notes": ["Our DFT code projects the states on free atoms' orbitals, made orthogonal by Löwdin's method, and our own script averages over energy, so counts and shares are approximate.", "A shell's centre is the mean energy of the middle 80% of its filled states, over all its element's atoms, and its marks are the means around their 10% and 90% points. Its count includes its share of the bonds, so a formally empty shell has one too.", "Energies are from the Fermi level, and states are counted down to −12 eV, or −17 for Ga 4s, Ga 4p and Al 3p. A shell may have gaps between its marks, so its centre is a mean and needn't be a level. Weight in a distant band can pull a mark far out, and the centre too.", "Densities of states are of both spins, and are converged to about 5%, except beside narrow peaks and in dips. Those at the Fermi level are averaged over about 0.1 eV, so beside a steep edge they take in its tail.", "The rest of the states lies in shells that aren't named, such as most elements' outer s, or in no orbital, as between the atoms. Most metals' empty p shells aren't projected on, so their neighbours' counts and shares take in part of that weight."], "structure": {"cell": {"a": 8.581, "b": 9.987, "c": 5.729, "beta": 119.43}, "sites": [["Ag", "4e", 0, 0.0384, 0.25], ["Ga", "8f", 0.1696, 0.4613, 0.7474], ["Ga", "8f", 0.1686, 0.1941, 0.7468], ["Al", "4e", 0, 0.311, 0.25]], "relaxed_in": "r²SCAN", "starting_structure": "a calculated one from the Alexandria database"}, "values": {"filled_shells": {"Ag 4d": {"electrons_per_atom": 9.7, "centre_eV": -5.44, "lower_mark_eV": -6.5, "upper_mark_eV": -4.2}, "Ga 4s": {"electrons_per_atom": 1.2, "centre_eV": -5.84, "lower_mark_eV": -10.0, "upper_mark_eV": -1.2}, "Ga 4p": {"electrons_per_atom": 2.0, "centre_eV": -4.08, "lower_mark_eV": -8.8, "upper_mark_eV": -0.7}, "Al 3p": {"electrons_per_atom": 1.9, "centre_eV": -4.18, "lower_mark_eV": -9.2, "upper_mark_eV": -0.7}}, "states_at_the_fermi_level_per_eV_per_atom": 0.36, "mean_states_per_eV_per_atom_in_ranges_from_the_fermi_level": {"−1.5 to 0 eV": 0.35, "−0.3 to 0 eV": 0.35, "0 to 0.3 eV": 0.36, "0 to 1.5 eV": 0.35}, "shares_at_the_fermi_level_percent": {"Ga 4p": 55, "Ga 4s": 19, "Al 3p": 13, "Ag 4d": 3, "the rest": 10}, "states_at_the_fermi_level_per_eV_per_atom_of_its_element": {"Ag 4d": 0.073, "Ga 4s": 0.1, "Ga 4p": 0.3, "Al 3p": 0.29}}, "ground_state": {"method": "r²SCAN", "program": "our DFT code", "energy_above_hull_meV_per_atom": 123, "magnetic_order": "none"}, "notes_on_the_results": {"notes": ["Within 1.5 eV of the Fermi level the density of states, per eV and atom and averaged over about 0.1 eV, is highest (0.38) at −1.35 eV. Within 1.5 eV of the Fermi level it is lowest (0.32) at +0.75 eV."]}, "run_times": {"this_property": ["Our DFT code, r²SCAN single point with density of states (12 atoms, 252 k-points, 1,573-point k-mesh for the density of states): 27 s on 16 vCPUs (AMD EPYC)."]}}